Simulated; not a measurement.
{"formula": "BaMgAgGe2", "space_group": "I-4m2", "property": "phonon-limited electrical resistivity", "method": {"name": "Harmonic phonons and their coupling to the electrons by linear response in r²SCAN, without spin–orbit coupling, and then the Boltzmann equation, whose result our own script scales to the converged plasma energy", "program": "dft", "known_error": "In our tests it gave 0.35 to 1.6 times the measured resistivities of 37 compounds, and typically 0.85 times."}, "notes": ["The mesh of phonons stands for a supercell 11 Å wide. The electrons' smearing of 0.4 eV, with which the phonons were calculated, can hide a weak charge-density wave. For the sums over the Fermi surface, the phonons and their coupling were interpolated onto a much denser mesh.", "The resistivity that is given without an axis is the inverse of the conductivity's mean over directions, the mean free path is a mean too, and the plasma energy a root mean square.", "In our tests on 20 superconductors, λ in r²SCAN was typically 1.5 times the value inferred from experiment."], "caution": "Some of these results are doubtful; see the notes after them.", "structure": {"cell": {"a": 4.586, "c": 11.243}, "sites": [["Ba", "2a", 0, 0, 0], ["Mg", "2c", 0, 0.5, 0.25], ["Ag", "2d", 0, 0.5, 0.75], ["Ge", "4e", 0, 0, 0.3865]], "relaxed_in": "r²SCAN", "starting_structure": "a calculated one from the Open Quantum Materials Database"}, "values": {"resistivity_300K_microohm_cm": 18, "resistivity_by_axis_300K_microohm_cm": {"a": 17, "c": 21}, "resistivity_rise_300K_percent_per_K": 0.36, "resistivity_77K_microohm_cm": 3.2, "resistivity_of_8nm_wire_along_best_of_three_axes_300K_microohm_cm": 40, "current_weighted_mean_free_path_300K_nm": 13, "drude_lifetime_300K_fs": 17, "electronic_thermal_conductivity_by_wiedemann_franz_300K_W_per_m_K": 40, "plasma_energy_eV": 4.0, "plasma_energy_by_axis_eV": {"a": 4.2, "c": 3.7}, "root_mean_square_fermi_speed_1e6_m_per_s": 0.74, "states_of_both_spins_at_fermi_level_per_eV_per_atom": 0.26, "electron_phonon_coupling_lambda": 0.25, "transport_electron_phonon_coupling": 0.25, "phonon_energy_below_which_half_of_the_transport_coupling_lies_meV": 13, "phonon_energy_below_which_half_of_the_resistivity_at_77K_lies_meV": 12}, "ground_state": {"method": "r²SCAN", "program": "dft", "energy_above_hull_meV_per_atom": 0, "magnetic_order": "none"}, "notes_on_the_results": {"notes": ["In μΩ cm, the resistivity is 1207 times the transport coupling, λ_tr, over the square of the plasma energy in eV, times 0.97 for how fully 300 K excites the phonons, and times 1.00 for the rest: the current favours the states that scatter least, and the bands change within kT of the Fermi level. The rise with temperature and the value at 77 K are by Ziman's formula, which at 77 K lay 10 to 80% above the full Boltzmann equation in our tests.", "The wire is a square one along b, the best of three directions at right angles, whose walls scatter every electron diffusely. Wires in other directions may differ: in our two tests on cubic metals, they gave up to 7% more in NiAl, and about twice as much in ReO₃.", "The mean free path isn't scaled to the converged plasma energy, and its convergence with the mesh for the Fermi surface wasn't checked. With an eighth of the points on the mesh for the Fermi surface, the resistivity comes out within 1%, and the wire's differs by under 1%. The full mesh's density of states is within 3% of the converged one. The phonons' own mesh wasn't refined. The phonons were calculated directly at none of the wavevectors that would double the primitive cell, so an instability there could be missed."]}, "run_times": {"this_property": ["r²SCAN single point, 2 runs (5 atoms): 6 s (75 k-points) and 17 s (864 k-points) on 4 vCPUs (Intel Xeon).", "r²SCAN relaxation (5 atoms, 400 k-points, 2 steps): 17 s on 4 vCPUs (Intel Xeon).", "r²SCAN DFPT electron–phonon coupling with its ground state, Boltzmann resistivity and Eliashberg equations (5 atoms, 243 k-points, 9-point q-mesh, 4,608-point fine k- and q-mesh): 24 min on 16 vCPUs (AMD EPYC).", "Together these used 6.4 vCPU-hours."]}}